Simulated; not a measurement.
{"formula": "Ce2Fe2O5S2", "space_group": "I4/mmm", "property": "relaxed structure and formation energy", "method": {"name": "r²SCAN", "program": "dft", "known_error": "On oxides and halides in our tests, it missed measured formation enthalpies by 0.07 eV per atom and volumes by 1% on average. Its competing phases and elements may have used any of our builds. Put on one zero, their energies agreed within 0.13 meV per atom in nine of ten, but about one magnetic run in fifty ended in another state."}, "notes": ["A learned potential took the relaxation's first steps, and DFT finished it. No distortion of lower symmetry was looked for, except any that an order of spins or orbitals brings, so the crystal may be unstable against one.", "The hull is built from a list of measured and predicted phases of these elements, in the same method. Most of those were relaxed by a learned potential and then loosely by DFT, which in a few left the potential's cell as it was.", "In our tests the cohesive energies of 22 transition metals missed by 0.4 eV per atom on average, and a compound carries its elements' errors in proportion.", "A label such as O1 counts that element's sites, in the structure's order.", "Our list of phases has no other structure of this formula, so none was compared.", "Its gap is called direct or indirect in the zone of the magnetic cell, which is twice as large as the crystal's primitive cell and folds its bands.", "r²SCAN can choose the wrong magnetic order, or give one to a crystal that really has none."], "caution": "Some of these results are doubtful; see the notes after them.", "structure": {"cell": {"a": 3.822, "c": 23.29}, "sites": [["Ce", "4e", 0, 0, 0.3388], ["Fe", "4e", 0, 0, 0.0755], ["O", "2a", 0, 0, 0], ["O", "8g", 0, 0.5, 0.1042], ["S", "4e", 0, 0, 0.2102]], "relaxed_in": "r²SCAN", "before_relaxation": {"source": "a calculated one from the Alexandria database", "space_group": "I4/mmm", "cell": {"a": 3.852, "c": 23.673}, "sites": [["Ce", "4e", 0, 0, 0.3369], ["Fe", "4e", 0, 0, 0.0767], ["O", "2a", 0, 0, 0], ["O", "8g", 0, 0.5, 0.1073], ["S", "4e", 0, 0, 0.2113]]}}, "values": {"formation_energy_eV_per_atom": -2.319, "energy_above_hull_meV_per_atom": 130, "cohesive_energy_eV_per_atom": 5.72, "band_gap_eV": 0.65, "gap_is_direct": true, "least_direct_gap_eV": 0.65, "density_g_per_cm3": 5.23, "volume_Å3_per_atom": 15.46, "magnetic_order": "antiferromagnetic", "kind_of_order_is_decided_in_this_method": true, "net_moment_μB_per_formula_unit": 0.0, "dimensions_of_bonding": 3, "is_polar": false, "nearest_neighbours_Å": {"Fe–O": 1.76, "Ce–O": 2.33, "Ce–S": 2.93}, "neighbours": {"Ce": "4 O at 2.33 Å and 5 S (4 at 2.93 and 1 at 3.00 Å)", "Fe": "5 O (1 at 1.76 and 4 at 2.02 Å) and 1 S at 3.14 Å", "O1": "2 Fe at 1.76 Å (180° apart)", "O2": "2 Fe at 2.02 Å (141° apart) and 2 Ce at 2.33 Å", "S": "5 Ce (4 at 2.93 and 1 at 3.00 Å) and 1 Fe at 3.14 Å"}, "shortest_distances_of_other_pairs_Å": {"Ce–Fe": 3.36, "Fe–Fe": 3.52, "Ce–Ce": 3.82}, "lowest_mixture_of_other_formulas": [{"formula": "CeO2", "space_group": "Fm-3m", "share_of_atoms": 0.545, "formation_energy_eV_per_atom": -3.718, "structure_is_from": "the Materials Project"}, {"formula": "Fe4S5", "space_group": "P4/n", "share_of_atoms": 0.182, "formation_energy_eV_per_atom": -0.563, "structure_is_from": "Alexandria"}, {"formula": "Fe2O3", "space_group": "R-3c", "share_of_atoms": 0.151, "formation_energy_eV_per_atom": -1.688, "structure_is_from": "the Materials Project"}, {"formula": "FeS2", "space_group": "Pnnm", "share_of_atoms": 0.121, "formation_energy_eV_per_atom": -0.518, "structure_is_from": "the Materials Project"}], "energy_above_that_mixture_meV_per_atom": 130}, "notes_on_the_results": {"notes": ["Through its 4 O and 5 S, Ce shares faces with 4 Ce and 4 Fe, edges with 4 Ce, and corners with 4 Ce and 1 Fe. Through its 5 O and 1 S, Fe shares faces with 4 Ce, and corners with 1 Ce and 5 Fe (Fe–O–Fe 141 to 180°).", "The formation energy is relative to fcc Ce, ferromagnetic bcc Fe, O₂ molecules and orthorhombic S₈.", "The FeS₂ in the mixture lies 11 meV per atom below its usual form, which is in space group Pa-3 (COD 7700358).", "Without a U, the gap in r²SCAN of a compound with moments on an open d shell can be several times too narrow."]}, "run_times": {"relaxation_and_ground_state": ["The learned potential PET-OMat, first guess at the structure, which DFT may not use (11 atoms): 8 s on 4 vCPUs (AMD EPYC).", "r²SCAN single point, 9 runs: from 8 s (11 atoms, 128 k-points, light settings) to 34 s (11 atoms, 392 k-points, spin-polarised) on 4 vCPUs (Intel Xeon), summing to 2.9 min.", "r²SCAN single point, 5 runs (22 atoms, spin-polarised): from 10 s to 20 s (both of those: 64 k-points, light settings) on 16 vCPUs, summing to 67 s.", "r²SCAN relaxation, 2 runs (spin-polarised): 15 s (11 atoms, 128 k-points, 5 steps) and 20 s (22 atoms, 60 k-points, 6 steps) on 16 vCPUs (Intel Xeon).", "r²SCAN single point with band energies, 2 runs (22 atoms, 128 k-points, spin-polarised): 16 s (bands at 4 k-points) and 34 s (bands at 90 k-points) on 16 vCPUs (Intel Xeon).", "Together these used 53 vCPU-minutes."]}}